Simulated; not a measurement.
{"formula": "Zr3RhZn2", "space_group": "P4/mmm", "property": "plasma frequency and Fermi velocity", "method": {"name": "r²SCAN", "program": "The DFT code and BoltzTraP2 26.3.1", "known_error": "In our tests on 28 metals, its plasma frequencies missed the measured ones by 13% in the median and were mostly too high, most of all in the magnets Fe and FeSn, at 1.7 and 2.6 times the measured."}, "notes": ["BoltzTraP2 interpolated the bands from 440 irreducible k-points. The sums over the Fermi surface are at 300 K, without spin–orbit coupling. The plasma frequency is Drude's, unscreened. All electrons are taken to have one mean free path λ, which isn't calculated. Correlations that make electrons heavier are left out."], "values": {"plasma_frequency_eV": 3.38, "rms_fermi_velocity_1e5_m_per_s": 4.13, "resistivity_times_mean_free_path_1e-16_ohm_m2": 18.5, "lowest_plasma_frequency_eV": 2.83, "highest_plasma_frequency_eV": 3.63, "resistivity_times_mean_free_path_along_best_axis_1e-16_ohm_m2": 16.4, "resistivity_times_mean_free_path_along_worst_axis_1e-16_ohm_m2": 24.5}, "structure": {"cell": {"a": 3.351, "c": 9.664}, "sites": [["Zr", "1a", 0, 0, 0], ["Zr", "2g", 0, 0, 0.3378], ["Rh", "1d", 0.5, 0.5, 0.5], ["Zn", "2h", 0.5, 0.5, 0.1691]], "relaxed_in": "r²SCAN", "starting_structure": "a calculated one from the Alexandria database"}, "ground_state": {"method": "r²SCAN", "program": "dft", "energy_above_hull_meV_per_atom": 29, "magnetic_order": "none"}, "notes_on_the_results": {"notes": ["The plasma frequency is 3.63 eV in the ab plane and 2.83 along c, with a root mean square of 3.38. On their own k-mesh, these sums have 0.46 states per eV and atom at the Fermi level.", "The resistivity times λ is 16.4 × 10⁻¹⁶ Ω m² in the ab plane and 24.5 along c, with a harmonic mean of 18.5."]}, "run_times": {"this_property": ["r²SCAN single point with band energies, 4 runs (6 atoms, 392 k-points): from 13 s (bands at 84 k-points) to 26 s (bands at 320 k-points) on 4 vCPUs (AMD EPYC), summing to 78 s.", "r²SCAN single point with band energies (6 atoms, 392 k-points, bands at 440 k-points): 12 s on 16 vCPUs (AMD EPYC).", "BoltzTraP2, band interpolation and Boltzmann transport, 3 runs (6 atoms): from 3 s (4 bands, 84 irreducible k-points) to 4 s (5 bands, 440 irreducible k-points) on 4 vCPUs (AMD EPYC), summing to 11 s.", "Together these used 9.1 vCPU-minutes."]}}